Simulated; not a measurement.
{"series": "A radical breaks one of a surface atom's bonds (the surface: Si(111), with one Cl on each top Si atom; the site: 1; the bond: to *Si (a back bond); the atom's end groups: Cl₂; the atom's bonds to the solid: 2; the atom that the radical attacks: the reacting one; the earlier steps: 1 × Cl₂)", "what_changes": "the etchant", "about": "These values are gathered from the members' own records, and the series may have further members that aren't given here. A pair of members is compared in the methods that have both. The methods disagree on it if two put it in opposite orders, each by more than any stated margin, and it's otherwise too close to tell if one is within that margin. Signs are counted likewise. A percentage is null where the mean size is within the margin. Agreement between methods doesn't show that they're right.", "quantities": [{"quantity": "the barrier from the lowest earlier minimum on the surface to the saddle, in eV", "methods_and_checks": ["Plane-wave PAW DFT on slabs in the DFT code, with no zero-point terms. A learned potential proposed the structures, r²SCAN+rVV10 converged them, and any other method is a single point on those. For five abstractions of H from silanes and germane by H or Br atoms in the gas, whose measured activation energies are 0.03 to 0.22 eV, r²SCAN+rVV10 and HSE06-D3(BJ) gave no barrier, and CCSD(T) on r²SCAN+rVV10's paths was 67% too low, so all missed our mark. The highest step of one atom's removal didn't predict the measured activation energies of eight whole etches of Si and SiO₂, and missed our mark. Three of those, all by halogens or their atoms, had a stage for which no path to a stable product was found, and the other five were off by 0.8 eV on average (about 80%). RPBE has no dispersion term, so can put a state that dispersion binds, as it does a large adsorbed molecule, far too high. The methods' agreement is therefore also counted without it. A value “on a cluster” is a hybrid's on the slab, corrected to the named method on a cluster that is cut from it, and so isn't independent of that hybrid's."], "members": [{"member": "Cl", "note": "Its own record lists a doubt. A search for the etchant's first reaction there has a record of its own. One of its states has partly filled levels, and so no true spin state. In the surface before the step Cl74 lies 2.2 Å under Si46, where it may not get directly from the gas. Its layer is crowded, and the value includes that strain or its relief. In its product one of the surface's halogens bridges two atoms. Its path was found by leading the etchant in along one line, and a free one may react elsewhere first.", "r²SCAN+rVV10": 0.28, "CCSD(T) on a cluster": 0.68, "HSE06-D3(BJ)": 0.46, "rev-vdW-DF2": 0.17, "RPBE": 0.55, "ωB97M-V on a cluster": 0.57}, {"member": "F", "note": "A path with no barrier was found. A search for the etchant's first reaction there has a record of its own. One of its states has partly filled levels, and so no true spin state. In the surface before the step Cl74 lies 2.2 Å under Si46, where it may not get directly from the gas. Its layer is crowded, and the value includes that strain or its relief. In its product one of the surface's halogens bridges two atoms. Its path was found by leading the etchant in along one line, and a free one may react elsewhere first."}, {"member": "H", "note": "Its own record lists a doubt. A search for the etchant's first reaction there has a record of its own. One of its states has partly filled levels, and so no true spin state. In the surface before the step Cl74 lies 2.2 Å under Si46, where it may not get directly from the gas. Its layer is crowded, and the value includes that strain or its relief. In its product one of the surface's halogens bridges two atoms. Its path was found by leading the etchant in along one line, and a free one may react elsewhere first.", "r²SCAN+rVV10": 0.12, "CCSD(T) on a cluster": 0.22, "HSE06-D3(BJ)": 0.2, "rev-vdW-DF2": 0.12, "RPBE": 0.31, "ωB97M-V on a cluster": 0.23}], "agreement": {"margin": 0.03, "all methods but CCSD(T) on a cluster and RPBE and ωB97M-V on a cluster": {"on_each_member's_sign": {"agree": 2, "disagree": 0}, "on_each_pair's_order": {"agree": 1, "disagree": 0}}, "all methods": {"on_each_member's_sign": {"agree": 2, "disagree": 0}, "on_each_pair's_order": {"agree": 1, "disagree": 0}}, "HSE06-D3(BJ) against r²SCAN+rVV10": {"on_each_member's_sign": {"agree": 2, "disagree": 0}, "on_each_pair's_order": {"agree": 1, "disagree": 0}, "mean_difference": 0.13, "mean_absolute_difference_as_percent_of_the_mean_size": 65.0, "mean_absolute_difference_in_changes_between_members_as_percent_of_their_mean_size": 62.5}, "rev-vdW-DF2 against r²SCAN+rVV10": {"on_each_member's_sign": {"agree": 2, "disagree": 0}, "on_each_pair's_order": {"agree": 1, "disagree": 0}, "mean_difference": -0.055, "mean_absolute_difference_as_percent_of_the_mean_size": 27.5, "mean_absolute_difference_in_changes_between_members_as_percent_of_their_mean_size": 68.8}, "CCSD(T) on a cluster against r²SCAN+rVV10": {"on_each_member's_sign": {"agree": 2, "disagree": 0}, "on_each_pair's_order": {"agree": 1, "disagree": 0}, "mean_difference": 0.25, "mean_absolute_difference_as_percent_of_the_mean_size": 125.0, "mean_absolute_difference_in_changes_between_members_as_percent_of_their_mean_size": 187.5}, "RPBE against r²SCAN+rVV10": {"on_each_member's_sign": {"agree": 2, "disagree": 0}, "on_each_pair's_order": {"agree": 1, "disagree": 0}, "mean_difference": 0.23, "mean_absolute_difference_as_percent_of_the_mean_size": 115.0, "mean_absolute_difference_in_changes_between_members_as_percent_of_their_mean_size": 50.0}, "ωB97M-V on a cluster against r²SCAN+rVV10": {"on_each_member's_sign": {"agree": 2, "disagree": 0}, "on_each_pair's_order": {"agree": 1, "disagree": 0}, "mean_difference": 0.2, "mean_absolute_difference_as_percent_of_the_mean_size": 100.0, "mean_absolute_difference_in_changes_between_members_as_percent_of_their_mean_size": 112.5}}}, {"quantity": "the largest rise on the whole way from the reactants to the products, any desorption included, in eV", "methods_and_checks": ["Plane-wave PAW DFT on slabs in the DFT code, with no zero-point terms. A learned potential proposed the structures, r²SCAN+rVV10 converged them, and any other method is a single point on those. For five abstractions of H from silanes and germane by H or Br atoms in the gas, whose measured activation energies are 0.03 to 0.22 eV, r²SCAN+rVV10 and HSE06-D3(BJ) gave no barrier, and CCSD(T) on r²SCAN+rVV10's paths was 67% too low, so all missed our mark. The highest step of one atom's removal didn't predict the measured activation energies of eight whole etches of Si and SiO₂, and missed our mark. Three of those, all by halogens or their atoms, had a stage for which no path to a stable product was found, and the other five were off by 0.8 eV on average (about 80%). RPBE has no dispersion term, so can put a state that dispersion binds, as it does a large adsorbed molecule, far too high. The methods' agreement is therefore also counted without it. A value “on a cluster” is a hybrid's on the slab, corrected to the named method on a cluster that is cut from it, and so isn't independent of that hybrid's."], "members": [{"member": "Cl", "note": "Its own record lists a doubt. A search for the etchant's first reaction there has a record of its own. One of its states has partly filled levels, and so no true spin state. In the surface before the step Cl74 lies 2.2 Å under Si46, where it may not get directly from the gas. Its layer is crowded, and the value includes that strain or its relief. In its product one of the surface's halogens bridges two atoms. Its path was found by leading the etchant in along one line, and a free one may react elsewhere first.", "r²SCAN+rVV10": 0.28, "CCSD(T) on a cluster": 0.68, "HSE06-D3(BJ)": 0.46, "rev-vdW-DF2": 0.17, "RPBE": 0.55, "ωB97M-V on a cluster": 0.57}, {"member": "F", "note": "A path with no barrier was found. The rise from the adsorbed complex is unknown. A search for the etchant's first reaction there has a record of its own. One of its states has partly filled levels, and so no true spin state. In the surface before the step Cl74 lies 2.2 Å under Si46, where it may not get directly from the gas. Its layer is crowded, and the value includes that strain or its relief. In its product one of the surface's halogens bridges two atoms. Its path was found by leading the etchant in along one line, and a free one may react elsewhere first."}, {"member": "H", "note": "Its own record lists a doubt. A search for the etchant's first reaction there has a record of its own. One of its states has partly filled levels, and so no true spin state. In the surface before the step Cl74 lies 2.2 Å under Si46, where it may not get directly from the gas. Its layer is crowded, and the value includes that strain or its relief. In its product one of the surface's halogens bridges two atoms. Its path was found by leading the etchant in along one line, and a free one may react elsewhere first.", "r²SCAN+rVV10": 0.12, "CCSD(T) on a cluster": 0.22, "HSE06-D3(BJ)": 0.2, "rev-vdW-DF2": 0.12, "RPBE": 0.37, "ωB97M-V on a cluster": 0.26}], "agreement": {"margin": 0.03, "all methods but CCSD(T) on a cluster and RPBE and ωB97M-V on a cluster": {"on_each_member's_sign": {"agree": 2, "disagree": 0}, "on_each_pair's_order": {"agree": 1, "disagree": 0}}, "all methods": {"on_each_member's_sign": {"agree": 2, "disagree": 0}, "on_each_pair's_order": {"agree": 1, "disagree": 0}}, "HSE06-D3(BJ) against r²SCAN+rVV10": {"on_each_member's_sign": {"agree": 2, "disagree": 0}, "on_each_pair's_order": {"agree": 1, "disagree": 0}, "mean_difference": 0.13, "mean_absolute_difference_as_percent_of_the_mean_size": 65.0, "mean_absolute_difference_in_changes_between_members_as_percent_of_their_mean_size": 62.5}, "rev-vdW-DF2 against r²SCAN+rVV10": {"on_each_member's_sign": {"agree": 2, "disagree": 0}, "on_each_pair's_order": {"agree": 1, "disagree": 0}, "mean_difference": -0.055, "mean_absolute_difference_as_percent_of_the_mean_size": 27.5, "mean_absolute_difference_in_changes_between_members_as_percent_of_their_mean_size": 68.8}, "CCSD(T) on a cluster against r²SCAN+rVV10": {"on_each_member's_sign": {"agree": 2, "disagree": 0}, "on_each_pair's_order": {"agree": 1, "disagree": 0}, "mean_difference": 0.25, "mean_absolute_difference_as_percent_of_the_mean_size": 125.0, "mean_absolute_difference_in_changes_between_members_as_percent_of_their_mean_size": 187.5}, "RPBE against r²SCAN+rVV10": {"on_each_member's_sign": {"agree": 2, "disagree": 0}, "on_each_pair's_order": {"agree": 1, "disagree": 0}, "mean_difference": 0.26, "mean_absolute_difference_as_percent_of_the_mean_size": 130.0, "mean_absolute_difference_in_changes_between_members_as_percent_of_their_mean_size": 12.5}, "ωB97M-V on a cluster against r²SCAN+rVV10": {"on_each_member's_sign": {"agree": 2, "disagree": 0}, "on_each_pair's_order": {"agree": 1, "disagree": 0}, "mean_difference": 0.215, "mean_absolute_difference_as_percent_of_the_mean_size": 107.5, "mean_absolute_difference_in_changes_between_members_as_percent_of_their_mean_size": 93.7}}}, {"quantity": "the saddle's energy from the gas, in eV", "methods_and_checks": ["Plane-wave PAW DFT on slabs in the DFT code, with no zero-point terms. A learned potential proposed the structures, r²SCAN+rVV10 converged them, and any other method is a single point on those. For five abstractions of H from silanes and germane by H or Br atoms in the gas, whose measured activation energies are 0.03 to 0.22 eV, r²SCAN+rVV10 and HSE06-D3(BJ) gave no barrier, and CCSD(T) on r²SCAN+rVV10's paths was 67% too low, so all missed our mark. The highest step of one atom's removal didn't predict the measured activation energies of eight whole etches of Si and SiO₂, and missed our mark. Three of those, all by halogens or their atoms, had a stage for which no path to a stable product was found, and the other five were off by 0.8 eV on average (about 80%). RPBE has no dispersion term, so can put a state that dispersion binds, as it does a large adsorbed molecule, far too high. The methods' agreement is therefore also counted without it. A value “on a cluster” is a hybrid's on the slab, corrected to the named method on a cluster that is cut from it, and so isn't independent of that hybrid's."], "members": [{"member": "Cl", "note": "Its own record lists a doubt. A search for the etchant's first reaction there has a record of its own. One of its states has partly filled levels, and so no true spin state. In the surface before the step Cl74 lies 2.2 Å under Si46, where it may not get directly from the gas. Its layer is crowded, and the value includes that strain or its relief. In its product one of the surface's halogens bridges two atoms. Its path was found by leading the etchant in along one line, and a free one may react elsewhere first.", "r²SCAN+rVV10": -0.11, "CCSD(T) on a cluster": 0.56, "HSE06-D3(BJ)": 0.15, "rev-vdW-DF2": -0.35, "RPBE": 0.33, "ωB97M-V on a cluster": 0.37}, {"member": "F", "note": "A path with no barrier was found. A search for the etchant's first reaction there has a record of its own. One of its states has partly filled levels, and so no true spin state. In the surface before the step Cl74 lies 2.2 Å under Si46, where it may not get directly from the gas. Its layer is crowded, and the value includes that strain or its relief. In its product one of the surface's halogens bridges two atoms. Its path was found by leading the etchant in along one line, and a free one may react elsewhere first."}, {"member": "H", "note": "Its own record lists a doubt. A search for the etchant's first reaction there has a record of its own. One of its states has partly filled levels, and so no true spin state. In the surface before the step Cl74 lies 2.2 Å under Si46, where it may not get directly from the gas. Its layer is crowded, and the value includes that strain or its relief. In its product one of the surface's halogens bridges two atoms. Its path was found by leading the etchant in along one line, and a free one may react elsewhere first.", "r²SCAN+rVV10": 0.06, "CCSD(T) on a cluster": 0.2, "HSE06-D3(BJ)": 0.17, "rev-vdW-DF2": 0.05, "RPBE": 0.37, "ωB97M-V on a cluster": 0.26}], "agreement": {"margin": 0.03, "all methods but CCSD(T) on a cluster and RPBE and ωB97M-V on a cluster": {"on_each_member's_sign": {"agree": 1, "disagree": 1}, "on_each_pair's_order": {"agree": 0, "disagree": 0, "too_close_to_tell": 1}}, "all methods": {"on_each_member's_sign": {"agree": 1, "disagree": 1}, "on_each_pair's_order": {"agree": 0, "disagree": 1}}, "HSE06-D3(BJ) against r²SCAN+rVV10": {"on_each_member's_sign": {"agree": 1, "disagree": 1}, "on_each_pair's_order": {"agree": 0, "disagree": 0, "too_close_to_tell": 1}, "mean_difference": 0.185, "mean_absolute_difference_as_percent_of_the_mean_size": 217.6, "mean_absolute_difference_in_changes_between_members_as_percent_of_their_mean_size": 88.2}, "rev-vdW-DF2 against r²SCAN+rVV10": {"on_each_member's_sign": {"agree": 2, "disagree": 0}, "on_each_pair's_order": {"agree": 1, "disagree": 0}, "mean_difference": -0.125, "mean_absolute_difference_as_percent_of_the_mean_size": 147.1, "mean_absolute_difference_in_changes_between_members_as_percent_of_their_mean_size": 135.3}, "CCSD(T) on a cluster against r²SCAN+rVV10": {"on_each_member's_sign": {"agree": 1, "disagree": 1}, "on_each_pair's_order": {"agree": 0, "disagree": 1}, "mean_difference": 0.405, "mean_absolute_difference_as_percent_of_the_mean_size": 476.5, "mean_absolute_difference_in_changes_between_members_as_percent_of_their_mean_size": 311.8}, "RPBE against r²SCAN+rVV10": {"on_each_member's_sign": {"agree": 1, "disagree": 1}, "on_each_pair's_order": {"agree": 1, "disagree": 0}, "mean_difference": 0.375, "mean_absolute_difference_as_percent_of_the_mean_size": 441.2, "mean_absolute_difference_in_changes_between_members_as_percent_of_their_mean_size": 76.5}, "ωB97M-V on a cluster against r²SCAN+rVV10": {"on_each_member's_sign": {"agree": 1, "disagree": 1}, "on_each_pair's_order": {"agree": 0, "disagree": 1}, "mean_difference": 0.34, "mean_absolute_difference_as_percent_of_the_mean_size": 400.0, "mean_absolute_difference_in_changes_between_members_as_percent_of_their_mean_size": 164.7}}}, {"quantity": "the adsorption energy, in eV", "methods_and_checks": ["Plane-wave PAW DFT on slabs in the DFT code, with no zero-point terms. A learned potential proposed the structures, r²SCAN+rVV10 converged them, and any other method is a single point on those. For five abstractions of H from silanes and germane by H or Br atoms in the gas, whose measured activation energies are 0.03 to 0.22 eV, r²SCAN+rVV10 and HSE06-D3(BJ) gave no barrier, and CCSD(T) on r²SCAN+rVV10's paths was 67% too low, so all missed our mark. The highest step of one atom's removal didn't predict the measured activation energies of eight whole etches of Si and SiO₂, and missed our mark. Three of those, all by halogens or their atoms, had a stage for which no path to a stable product was found, and the other five were off by 0.8 eV on average (about 80%). RPBE has no dispersion term, so can put a state that dispersion binds, as it does a large adsorbed molecule, far too high. The methods' agreement is therefore also counted without it. A value “on a cluster” is a hybrid's on the slab, corrected to the named method on a cluster that is cut from it, and so isn't independent of that hybrid's."], "members": [{"member": "Cl", "note": "Its own record lists a doubt. A search for the etchant's first reaction there has a record of its own. One of its states has partly filled levels, and so no true spin state. In the surface before the step Cl74 lies 2.2 Å under Si46, where it may not get directly from the gas. Its layer is crowded, and the value includes that strain or its relief. In its product one of the surface's halogens bridges two atoms.", "r²SCAN+rVV10": -0.4, "CCSD(T) on a cluster": -0.12, "HSE06-D3(BJ)": -0.31, "rev-vdW-DF2": -0.52, "RPBE": -0.22, "ωB97M-V on a cluster": -0.2}, {"member": "F", "note": "Its own record lists a doubt. A search for the etchant's first reaction there has a record of its own. One of its states has partly filled levels, and so no true spin state. In the surface before the step Cl74 lies 2.2 Å under Si46, where it may not get directly from the gas. Its layer is crowded, and the value includes that strain or its relief. In its product one of the surface's halogens bridges two atoms.", "r²SCAN+rVV10": -0.51, "CCSD(T) on a cluster": -0.16, "HSE06-D3(BJ)": -0.27, "rev-vdW-DF2": -0.86, "RPBE": -0.53, "ωB97M-V on a cluster": -0.18}, {"member": "H", "note": "Its own record lists a doubt. A search for the etchant's first reaction there has a record of its own. One of its states has partly filled levels, and so no true spin state. In the surface before the step Cl74 lies 2.2 Å under Si46, where it may not get directly from the gas. Its layer is crowded, and the value includes that strain or its relief. In its product one of the surface's halogens bridges two atoms.", "r²SCAN+rVV10": -0.06, "CCSD(T) on a cluster": -0.02, "HSE06-D3(BJ)": -0.03, "rev-vdW-DF2": -0.07, "RPBE": 0.06, "ωB97M-V on a cluster": 0.02}], "agreement": {"margin": 0.03, "all methods but CCSD(T) on a cluster and RPBE and ωB97M-V on a cluster": {"on_each_member's_sign": {"agree": 2, "disagree": 0, "too_close_to_tell": 1}, "on_each_pair's_order": {"agree": 2, "disagree": 1}}, "all methods": {"on_each_member's_sign": {"agree": 2, "disagree": 1}, "on_each_pair's_order": {"agree": 2, "disagree": 1}}, "HSE06-D3(BJ) against r²SCAN+rVV10": {"on_each_member's_sign": {"agree": 2, "disagree": 0, "too_close_to_tell": 1}, "on_each_pair's_order": {"agree": 2, "disagree": 1}, "mean_difference": 0.12, "mean_absolute_difference_as_percent_of_the_mean_size": 37.1, "mean_absolute_difference_in_changes_between_members_as_percent_of_their_mean_size": 46.7}, "rev-vdW-DF2 against r²SCAN+rVV10": {"on_each_member's_sign": {"agree": 3, "disagree": 0}, "on_each_pair's_order": {"agree": 3, "disagree": 0}, "mean_difference": -0.16, "mean_absolute_difference_as_percent_of_the_mean_size": 49.5, "mean_absolute_difference_in_changes_between_members_as_percent_of_their_mean_size": 75.6}, "CCSD(T) on a cluster against r²SCAN+rVV10": {"on_each_member's_sign": {"agree": 2, "disagree": 0, "too_close_to_tell": 1}, "on_each_pair's_order": {"agree": 3, "disagree": 0}, "mean_difference": 0.223, "mean_absolute_difference_as_percent_of_the_mean_size": 69.1, "mean_absolute_difference_in_changes_between_members_as_percent_of_their_mean_size": 68.9}, "RPBE against r²SCAN+rVV10": {"on_each_member's_sign": {"agree": 2, "disagree": 1}, "on_each_pair's_order": {"agree": 3, "disagree": 0}, "mean_difference": 0.0933, "mean_absolute_difference_as_percent_of_the_mean_size": 33.0, "mean_absolute_difference_in_changes_between_members_as_percent_of_their_mean_size": 44.4}, "ωB97M-V on a cluster against r²SCAN+rVV10": {"on_each_member's_sign": {"agree": 2, "disagree": 0, "too_close_to_tell": 1}, "on_each_pair's_order": {"agree": 2, "disagree": 0, "too_close_to_tell": 1}, "mean_difference": 0.203, "mean_absolute_difference_as_percent_of_the_mean_size": 62.9, "mean_absolute_difference_in_changes_between_members_as_percent_of_their_mean_size": 55.6}}}, {"quantity": "the reaction energy, in eV", "methods_and_checks": ["Plane-wave PAW DFT on slabs in the DFT code, with no zero-point terms. A learned potential proposed the structures, r²SCAN+rVV10 converged them, and any other method is a single point on those. For five abstractions of H from silanes and germane by H or Br atoms in the gas, whose measured activation energies are 0.03 to 0.22 eV, r²SCAN+rVV10 and HSE06-D3(BJ) gave no barrier, and CCSD(T) on r²SCAN+rVV10's paths was 67% too low, so all missed our mark. The highest step of one atom's removal didn't predict the measured activation energies of eight whole etches of Si and SiO₂, and missed our mark. Three of those, all by halogens or their atoms, had a stage for which no path to a stable product was found, and the other five were off by 0.8 eV on average (about 80%). RPBE has no dispersion term, so can put a state that dispersion binds, as it does a large adsorbed molecule, far too high. The methods' agreement is therefore also counted without it. A value “on a cluster” is a hybrid's on the slab, corrected to the named method on a cluster that is cut from it, and so isn't independent of that hybrid's."], "members": [{"member": "Cl", "note": "Its own record lists a doubt. A search for the etchant's first reaction there has a record of its own. One of its states has partly filled levels, and so no true spin state. In the surface before the step Cl74 lies 2.2 Å under Si46, where it may not get directly from the gas. Its layer is crowded, and the value includes that strain or its relief. In its product one of the surface's halogens bridges two atoms.", "r²SCAN+rVV10": -2.57, "HSE06-D3(BJ)": -2.21, "rev-vdW-DF2": -2.58, "RPBE": -2.24}, {"member": "F", "note": "Its own record lists a doubt. A search for the etchant's first reaction there has a record of its own. One of its states has partly filled levels, and so no true spin state. In the surface before the step Cl74 lies 2.2 Å under Si46, where it may not get directly from the gas. Its layer is crowded, and the value includes that strain or its relief. It's to the lowest product found. The path's own is -4.67 eV in r²SCAN+rVV10. In the lowest product Cl74 bridges Si37 and Si45, which the equation doesn't show.", "r²SCAN+rVV10": -5.04, "HSE06-D3(BJ)": -4.5, "rev-vdW-DF2": -5.11, "RPBE": -4.75}, {"member": "H", "note": "Its own record lists a doubt. A search for the etchant's first reaction there has a record of its own. One of its states has partly filled levels, and so no true spin state. In the surface before the step Cl74 lies 2.2 Å under Si46, where it may not get directly from the gas. Its layer is crowded, and the value includes that strain or its relief. In its product one of the surface's halogens bridges two atoms.", "r²SCAN+rVV10": -2.51, "HSE06-D3(BJ)": -2.18, "rev-vdW-DF2": -2.58, "RPBE": -2.53}], "agreement": {"margin": 0.03, "all methods but RPBE": {"on_each_member's_sign": {"agree": 3, "disagree": 0}, "on_each_pair's_order": {"agree": 2, "disagree": 0, "too_close_to_tell": 1}}, "all methods": {"on_each_member's_sign": {"agree": 3, "disagree": 0}, "on_each_pair's_order": {"agree": 2, "disagree": 1}}, "HSE06-D3(BJ) against r²SCAN+rVV10": {"on_each_member's_sign": {"agree": 3, "disagree": 0}, "on_each_pair's_order": {"agree": 2, "disagree": 0, "too_close_to_tell": 1}, "mean_difference": 0.41, "mean_absolute_difference_as_percent_of_the_mean_size": 12.2, "mean_absolute_difference_in_changes_between_members_as_percent_of_their_mean_size": 8.3}, "rev-vdW-DF2 against r²SCAN+rVV10": {"on_each_member's_sign": {"agree": 3, "disagree": 0}, "on_each_pair's_order": {"agree": 2, "disagree": 0, "too_close_to_tell": 1}, "mean_difference": -0.05, "mean_absolute_difference_as_percent_of_the_mean_size": 1.5, "mean_absolute_difference_in_changes_between_members_as_percent_of_their_mean_size": 2.4}, "RPBE against r²SCAN+rVV10": {"on_each_member's_sign": {"agree": 3, "disagree": 0}, "on_each_pair's_order": {"agree": 2, "disagree": 1}, "mean_difference": 0.2, "mean_absolute_difference_as_percent_of_the_mean_size": 6.3, "mean_absolute_difference_in_changes_between_members_as_percent_of_their_mean_size": 13.8}}}]}